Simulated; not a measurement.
{"material": "NbRh on 4H-SiC(000-1)", "family": "contacts to silicon carbide", "design": {"semiconductor": "4H-SiC", "face": "(000-1)", "contact": "NbRh"}, "name": "NbRh on 4H-SiC(000-1)", "semiconductor": "4H-SiC", "semiconductor_face": "(000-1)", "contact": "NbRh", "contact_structure": "relaxed from COD 2310202", "contact_space_group": "P4/mmm", "spin": "none, so any magnetic order is left out", "terminating_element": null, "segregated_element": null, "method": "Periodic cells of alternating semiconductor and contact, each with two interfaces and its own orientation of the contact, which takes the strain. The learned potential PET-MAD chose each cell's endings and arrangement. Our DFT code then relaxed all but the semiconductor's middle in r²SCAN (PAW, 480 eV). A barrier joins r²SCAN's Fermi level to the bulk's HSE06 band edges through the electrostatic potential in that middle, with spin–orbit coupling in the valence edge. It is the named face's, and the interface energy is the mean of that face's and the opposite one's. The interface energy is against the bulk semiconductor and the strained contact, whose strain energy is the learned potential's, at the chemical potentials given, which are in the middle of any range that is left free, and against the pure element for any added atoms. That with no reservoir has each cell at the potentials that favour it least, of those that the two crystals allow. A relaxation has settled once its forces are under 0.12 eV/Å and the next step promises under 0.03 eV, or once they are under 0.35 eV/Å and two steps have gained under 0.03 eV.", "check_against_measurements": {"summary": "This method failed its comparison with measurements on such contacts. Against 8 published barriers of cleanly laid or reacted contacts on bare 6H-SiC, it was 0.39 eV off (root mean square), and 0.18 eV too high on average. Seven more, on oxygen-covered 3C-SiC, were 0.71 eV too low. Over all 15, the difference between two contacts was 0.51 eV off, which is worse than the 0.41 eV of predicting none, and had the right sign in only 12 of 23 pairs that differ by 0.2 eV or more. Most compounds, and interface energies, are unchecked. The calculated gaps are 0.11 to 0.14 eV under the measured ones in Hara's thesis (Kyoto University). So these values are this method's, and aren't known to be a real contact's.", "properties": {}}, "notes": ["on this polar face the barrier is rough, as the potential's slope in the semiconductor's middle is followed in a straight line to the face", "every interface is clean and at 0 K; the search lets the outer 3 to 4 Å of each crystal mix, which for a reactive metal can take up most or all of the contact, as that may be only 11 Å thick", "the search is short and can miss the lowest arrangement, and the barriers have no image lowering or band bending", "the k-mesh is shifted to leave out the zone's centre, so states at a band's very edge aren't sampled; a negative barrier means that the Fermi level lies in the band, and its size is rough", "VASP supplied the band edges' small steps from the k-mesh to the true extrema, and the spin–orbit shift", "the search could add or remove outer atoms, so the element that meets the contact needn't be the one that usually ends this face"], "electron_barrier_eV": 1.33, "hole_barrier_eV": 1.8, "hse06_band_gap_eV": 3.14, "interface_energy_J_per_m2": 1.03, "interface_energy_with_no_reservoir_J_per_m2": 1.67, "values_are": "means over the cells", "cells_without_a_result": 0, "barrier_standard_error_eV": 0.16, "barrier_standard_error_is": "from the 0.27 eV by which such a contact's cells usually scatter", "chemical_potentials_against_the_elements_eV": {"Si": -0.36, "C": -0.36, "Nb": -0.45, "Rh": -0.45}, "cells": [{"contact_face": "(101)", "contact_strains_percent": [-3.7, -6.5], "area_angstrom2": 24.6, "formula": "C24Nb10Rh14Si26", "electron_barrier_eV": 1.41, "hole_barrier_eV": 1.73, "interface_energy_J_per_m2": 0.82, "rough_electron_barrier_at_the_opposite_face_eV": 1.58, "k_mesh": [6, 6, 1], "largest_force_eV_per_angstrom": 0.09, "relaxation_settled": true, "thickest_mixed_layer_angstrom": 0.0, "contact_atoms": 24, "contact_atoms_over_3.6_angstrom_from_the_semiconductors": 16, "structure_from_the_learned_potential": {"lattice_angstrom": [[4.614, 2.664, 0.0], [-4.614, 2.664, 0.0], [0.708, 2.686, 35.793]], "species": ["Nb", "Rh", "Rh", "Nb", "Rh", "Rh", "Rh", "Nb", "Si", "Si", "Si", "C", "C", "C", "Si", "Si", "Si", "C", "C", "C", "Si", "Si", "Si", "C", "C", "C", "Si", "Si", "Si", "C", "C", "C", "Si", "Si", "Si", "C", "C", "C", "Si", "Si", "Si", "C", "C", "C", "Si", "Si", "Si", "C", "C", "C", "Si", "Si", "Si", "C", "C", "C", "Si", "Si", "Nb", "Rh", "Rh", "Rh", "Nb", "Nb", "Rh", "Rh", "Nb", "Nb", "Rh", "Rh", "Nb", "Nb", "Rh", "Rh"], "cartesian_positions_angstrom": [[-0.923, 2.289, -15.079], [3.717, 2.295, -14.993], [1.405, 3.636, -14.993], [1.398, 0.982, -14.893], [2.227, 2.356, -12.741], [-2.332, 2.336, -12.708], [-0.077, 0.986, -12.695], [-0.044, 3.686, -12.6], [1.599, 2.609, -10.437], [-1.597, 2.633, -10.417], [0.017, 0.081, -10.402], [0.005, 3.551, -9.896], [3.076, 3.55, -9.718], [-3.067, 3.55, -9.692], [0.001, 3.555, -7.926], [-1.539, 0.89, -7.856], [-3.073, 3.554, -7.844], [-0.002, 1.793, -7.255], [1.526, 4.433, -7.252], [-1.523, 4.436, -7.252], [-0.001, 1.786, -5.356], [1.532, 4.436, -5.355], [-1.53, 4.438, -5.355], [1.538, 0.89, -4.728], [-1.538, 0.89, -4.725], [0.0, 3.553, -4.713], [1.538, 0.888, -2.832], [-1.538, 0.888, -2.832], [0.0, 3.552, -2.832], [-1.538, 2.664, -2.209], [0.0, 0.0, -2.209], [1.538, 2.664, -2.209], [-1.538, 2.664, -0.315], [0.0, 0.0, -0.315], [1.538, 2.664, -0.315], [1.538, 0.888, 0.315], [-1.538, 0.888, 0.315], [0.0, 3.552, 0.315], [1.538, 0.888, 2.203], [-1.538, 0.888, 2.203], [0.0, 3.552, 2.203], [0.0, 1.776, 2.826], [1.538, 4.44, 2.826], [-1.538, 4.44, 2.826], [-0.002, 1.773, 4.717], [1.539, 4.442, 4.717], [-1.536, 4.437, 4.718], [1.537, 0.896, 5.357], [-1.546, 0.882, 5.357], [0.009, 3.546, 5.351], [0.039, 3.528, 7.234], [1.536, 0.928, 7.245], [3.039, 3.527, 7.245], [-1.536, 2.663, 7.803], [-0.002, 5.32, 7.812], [1.537, 2.662, 7.985], [-1.497, 2.724, 9.621], [-0.016, 5.287, 9.638], [1.551, 2.675, 10.326], [-0.718, 1.367, 11.291], [-3.057, 2.659, 11.296], [-0.779, 4.019, 11.416], [2.251, 3.888, 13.566], [-0.004, 5.314, 13.686], [-0.038, 2.623, 13.653], [-2.329, 3.94, 13.654], [1.441, 2.501, 16.02], [-0.871, 3.825, 16.027], [-0.875, 1.163, 16.007], [-3.17, 2.488, 16.009], [0.639, 1.102, 18.384], [-1.676, 2.415, 18.419], [2.933, 2.426, 18.41], [0.637, 3.755, 18.416]]}, "structure_relaxed_in_r2scan": {"lattice_angstrom": [[4.614, 2.664, 0.0], [-4.614, 2.664, 0.0], [0.702, 2.792, 35.801]], "species": ["Nb", "Rh", "Rh", "Nb", "Rh", "Rh", "Rh", "Nb", "Si", "Si", "Si", "C", "C", "C", "Si", "Si", "Si", "C", "C", "C", "Si", "Si", "Si", "C", "C", "C", "Si", "Si", "Si", "C", "C", "C", "Si", "Si", "Si", "C", "C", "C", "Si", "Si", "Si", "C", "C", "C", "Si", "Si", "Si", "C", "C", "C", "Si", "Si", "Si", "C", "C", "C", "Si", "Si", "Nb", "Rh", "Rh", "Rh", "Nb", "Nb", "Rh", "Rh", "Nb", "Nb", "Rh", "Rh", "Nb", "Nb", "Rh", "Rh"], "cartesian_positions_angstrom": [[-0.909, 2.231, -15.165], [3.713, 2.232, -14.989], [1.413, 3.559, -14.981], [1.384, 0.878, -14.792], [2.244, 2.294, -12.73], [-2.318, 2.262, -12.702], [-0.084, 0.935, -12.666], [-0.033, 3.632, -12.529], [1.614, 2.618, -10.433], [-1.615, 2.643, -10.417], [0.013, 0.111, -10.401], [0.003, 3.569, -9.917], [3.072, 3.567, -9.701], [-3.071, 3.567, -9.682], [-0.0, 3.566, -7.925], [-1.54, 0.902, -7.847], [-3.075, 3.565, -7.838], [-0.002, 1.804, -7.248], [1.525, 4.444, -7.246], [-1.525, 4.446, -7.247], [-0.001, 1.791, -5.353], [1.53, 4.44, -5.352], [-1.529, 4.442, -5.352], [1.538, 0.894, -4.726], [-1.538, 0.894, -4.724], [-0.0, 3.556, -4.711], [1.538, 0.888, -2.832], [-1.538, 0.888, -2.832], [0.0, 3.552, -2.832], [-1.538, 2.664, -2.209], [0.0, 0.0, -2.209], [1.538, 2.664, -2.209], [-1.538, 2.664, -0.315], [0.0, 0.0, -0.315], [1.538, 2.664, -0.315], [1.538, 0.888, 0.315], [-1.538, 0.888, 0.315], [0.0, 3.552, 0.315], [1.538, 0.888, 2.203], [-1.538, 0.888, 2.203], [0.0, 3.552, 2.203], [0.0, 1.776, 2.826], [1.538, 4.44, 2.826], [-1.538, 4.44, 2.826], [-0.001, 1.773, 4.72], [1.539, 4.441, 4.72], [-1.536, 4.437, 4.721], [1.537, 0.896, 5.354], [-1.546, 0.881, 5.355], [0.01, 3.545, 5.348], [0.038, 3.528, 7.236], [1.54, 0.925, 7.247], [3.045, 3.526, 7.248], [-1.532, 2.663, 7.791], [0.001, 5.317, 7.802], [1.539, 2.661, 7.992], [-1.506, 2.707, 9.608], [0.005, 5.316, 9.627], [1.524, 2.639, 10.365], [-0.758, 1.347, 11.311], [-3.057, 2.685, 11.314], [-0.75, 4.005, 11.38], [2.238, 3.876, 13.529], [-0.001, 5.324, 13.668], [-0.038, 2.622, 13.675], [-2.316, 3.937, 13.673], [1.426, 2.475, 15.986], [-0.871, 3.822, 16.016], [-0.883, 1.16, 16.029], [-3.169, 2.482, 16.033], [0.655, 1.128, 18.384], [-1.672, 2.42, 18.494], [2.943, 2.438, 18.394], [0.649, 3.768, 18.399]]}}, {"contact_face": "(001)", "contact_strains_percent": [-5.5, -6.5], "area_angstrom2": 57.4, "formula": "C56Nb31Rh32Si63", "electron_barrier_eV": 1.18, "hole_barrier_eV": 1.96, "interface_energy_J_per_m2": 0.85, "rough_electron_barrier_at_the_opposite_face_eV": 0.5, "k_mesh": [6, 4, 1], "largest_force_eV_per_angstrom": 0.098, "relaxation_settled": true, "thickest_mixed_layer_angstrom": 0.0, "contact_atoms": 63, "contact_atoms_over_3.6_angstrom_from_the_semiconductors": 48, "structure_from_the_learned_potential": {"lattice_angstrom": [[4.614, 2.664, 0.0], [-7.689, 7.991, 0.0], [-0.951, -1.896, 38.141]], "species": ["Rh", "Rh", "Rh", "Rh", "Rh", "Rh", "Rh", "Rh", "Nb", "Nb", "Nb", "Nb", "Nb", "Nb", "Nb", "Si", "Si", "Si", "Si", "Si", "Si", "Si", "C", "C", "C", "C", "C", "C", "C", "Si", "Si", "Si", "Si", "Si", "Si", "Si", "C", "C", "C", "C", "C", "C", "C", "Si", "Si", "Si", "Si", "Si", "Si", "Si", "C", "C", "C", "C", "C", "C", "C", "Si", "Si", "Si", "Si", "Si", "Si", "Si", "C", "C", "C", "C", "C", "C", "C", "Si", "Si", "Si", "Si", "Si", "Si", "Si", "C", "C", "C", "C", "C", "C", "C", "Si", "Si", "Si", "Si", "Si", "Si", "Si", "C", "C", "C", "C", "C", "C", "C", "Si", "Si", "Si", "Si", "Si", "Si", "Si", "C", "C", "C", "C", "C", "C", "C", "Si", "Si", "Si", "Si", "Si", "Si", "Si", "C", "C", "C", "C", "C", "C", "C", "Si", "Si", "Si", "Si", "Si", "Si", "Si", "Rh", "Rh", "Rh", "Rh", "Rh", "Rh", "Rh", "Rh", "Nb", "Nb", "Nb", "Nb", "Nb", "Nb", "Nb", "Nb", "Rh", "Rh", "Rh", "Rh", "Rh", "Rh", "Rh", "Rh", "Nb", "Nb", "Nb", "Nb", "Nb", "Nb", "Nb", "Nb", "Rh", "Rh", "Rh", "Rh", "Rh", "Rh", "Rh", "Rh", "Nb", "Nb", "Nb", "Nb", "Nb", "Nb", "Nb", "Nb"], "cartesian_positions_angstrom": [[-4.88, 9.398, -14.482], [-3.535, 7.076, -14.478], [1.451, 3.731, -14.47], [-2.2, 4.736, -14.468], [-1.261, 8.39, -14.47], [-7.219, 8.048, -14.471], [0.094, 6.061, -14.464], [-0.868, 2.392, -14.462], [-3.068, 8.887, -12.425], [-1.555, 6.265, -12.411], [3.106, 3.517, -12.414], [-3.034, 3.496, -12.38], [-0.031, 3.619, -12.378], [1.527, 0.921, -12.357], [-4.588, 6.188, -12.357], [-7.686, 7.989, -10.359], [-1.539, 7.998, -10.358], [1.536, 2.673, -10.352], [-0.004, 5.34, -10.353], [-1.531, 2.656, -10.353], [-3.07, 5.322, -10.351], [-4.613, 7.993, -10.351], [-3.077, 8.88, -9.769], [3.078, 3.546, -9.767], [-1.542, 6.223, -9.767], [-3.072, 3.546, -9.761], [-0.004, 3.561, -9.762], [-4.612, 6.214, -9.757], [1.535, 0.892, -9.758], [-4.613, 6.217, -7.863], [-6.152, 8.882, -7.863], [-0.0, 3.556, -7.863], [3.078, 3.552, -7.863], [-3.075, 8.882, -7.864], [-3.074, 3.552, -7.862], [-1.538, 6.22, -7.863], [-6.152, 7.105, -7.261], [0.001, 7.104, -7.26], [-4.613, 9.769, -7.26], [-3.076, 7.106, -7.26], [-0.001, 1.779, -7.261], [1.539, 4.44, -7.26], [-1.538, 4.444, -7.26], [0.0, 1.778, -5.348], [-6.152, 7.105, -5.348], [-4.613, 9.768, -5.348], [0.0, 7.105, -5.348], [-3.076, 7.106, -5.348], [1.538, 4.441, -5.348], [-1.538, 4.442, -5.348], [1.538, 0.889, -4.729], [-4.614, 6.217, -4.729], [-3.076, 8.88, -4.729], [-3.076, 3.553, -4.729], [-1.538, 6.217, -4.729], [3.076, 3.553, -4.729], [-0.0, 3.553, -4.729], [1.538, 0.888, -2.832], [-4.614, 6.215, -2.832], [-3.076, 8.879, -2.832], [-3.076, 3.552, -2.832], [-1.538, 6.215, -2.832], [3.076, 3.552, -2.832], [0.0, 3.552, -2.832], [-4.614, 7.991, -2.209], [-3.076, 5.327, -2.209], [-1.538, 7.991, -2.209], [-1.538, 2.664, -2.209], [0.0, 5.327, -2.209], [0.0, 0.0, -2.209], [1.538, 2.664, -2.209], [-4.614, 7.991, -0.315], [-3.076, 5.327, -0.315], [-1.538, 7.991, -0.315], [-1.538, 2.664, -0.315], [0.0, 5.327, -0.315], [0.0, 0.0, -0.315], [1.538, 2.664, -0.315], [1.538, 0.888, 0.315], [-4.614, 6.215, 0.315], [-3.076, 8.879, 0.315], [-3.076, 3.552, 0.315], [-1.538, 6.215, 0.315], [3.076, 3.552, 0.315], [0.0, 3.552, 0.315], [1.538, 0.888, 2.203], [-4.614, 6.215, 2.203], [-3.076, 8.879, 2.203], [-3.076, 3.552, 2.203], [-1.538, 6.215, 2.203], [3.076, 3.552, 2.203], [0.0, 3.552, 2.203], [0.0, 1.776, 2.826], [-6.152, 7.103, 2.826], [-4.614, 9.767, 2.826], [0.0, 7.103, 2.826], [-3.076, 7.103, 2.826], [1.538, 4.44, 2.826], [-1.538, 4.44, 2.826], [0.007, 1.774, 4.735], [-6.149, 7.108, 4.735], [-4.62, 9.763, 4.721], [0.003, 7.097, 4.706], [-3.082, 7.109, 4.706], [1.541, 4.431, 4.706], [-1.541, 4.445, 4.706], [1.547, 0.891, 5.422], [-4.604, 6.202, 5.352], [-3.084, 8.883, 5.348], [-3.068, 3.535, 5.332], [-1.548, 6.229, 5.332], [3.076, 3.542, 5.348], [-0.006, 3.565, 5.351], [-1.565, 6.247, 7.202], [-3.06, 3.509, 7.203], [3.075, 3.537, 7.226], [-3.088, 8.883, 7.226], [-0.028, 3.591, 7.231], [-4.592, 6.167, 7.232], [-6.139, 8.883, 7.359], [-0.038, 5.41, 7.842], [-3.021, 5.249, 7.842], [-1.561, 8.035, 7.858], [-1.509, 2.619, 7.858], [-3.09, 10.645, 7.9], [1.503, 2.745, 7.909], [-4.558, 7.916, 7.91], [-0.264, 5.843, 9.68], [-2.756, 4.833, 9.681], [1.23, 3.265, 9.74], [-1.707, 8.325, 9.731], [-1.329, 2.347, 9.731], [-4.243, 7.412, 9.743], [-0.012, -0.009, 9.801], [-4.514, 5.188, 11.117], [-2.209, 6.528, 11.122], [-0.837, 4.148, 11.118], [1.476, 5.474, 11.123], [0.492, 1.794, 11.306], [-5.889, 7.515, 11.309], [-3.548, 8.869, 11.34], [2.834, 3.144, 11.341], [-2.649, 4.63, 13.306], [-0.39, 6.046, 13.305], [0.951, 3.712, 13.37], [-4.002, 6.958, 13.372], [-1.725, 8.346, 13.388], [2.315, 1.337, 13.397], [-1.323, 2.327, 13.388], [0.009, 0.006, 13.536], [-3.546, 8.811, 15.471], [2.784, 3.178, 15.471], [1.454, 5.512, 15.422], [-4.491, 5.16, 15.422], [-5.833, 7.49, 15.472], [0.497, 1.857, 15.472], [-0.849, 4.183, 15.422], [-2.188, 6.49, 15.422], [0.008, 0.007, 17.493], [-1.336, 2.345, 17.489], [-2.671, 4.664, 17.486], [-4.016, 6.983, 17.501], [2.316, 1.338, 17.505], [0.966, 3.684, 17.502], [-0.369, 6.003, 17.48], [-1.713, 8.322, 17.482], [-3.538, 8.829, 19.533], [2.803, 3.171, 19.543], [1.461, 5.501, 19.545], [-4.499, 5.161, 19.535], [-5.851, 7.494, 19.534], [0.494, 1.838, 19.543], [-0.846, 4.17, 19.544], [-2.187, 6.497, 19.534], [0.006, 0.01, 21.595], [-1.341, 2.351, 21.599], [-2.683, 4.682, 21.588], [-4.024, 6.997, 21.555], [2.325, 1.321, 21.582], [0.984, 3.65, 21.6], [-0.363, 5.99, 21.599], [-1.718, 8.327, 21.6]]}, "structure_relaxed_in_r2scan": {"lattice_angstrom": [[4.614, 2.664, 0.0], [-7.689, 7.991, 0.0], [-0.934, -1.861, 38.078]], "species": ["Rh", "Rh", "Rh", "Rh", "Rh", "Rh", "Rh", "Rh", "Nb", "Nb", "Nb", "Nb", "Nb", "Nb", "Nb", "Si", "Si", "Si", "Si", "Si", "Si", "Si", "C", "C", "C", "C", "C", "C", "C", "Si", "Si", "Si", "Si", "Si", "Si", "Si", "C", "C", "C", "C", "C", "C", "C", "Si", "Si", "Si", "Si", "Si", "Si", "Si", "C", "C", "C", "C", "C", "C", "C", "Si", "Si", "Si", "Si", "Si", "Si", "Si", "C", "C", "C", "C", "C", "C", "C", "Si", "Si", "Si", "Si", "Si", "Si", "Si", "C", "C", "C", "C", "C", "C", "C", "Si", "Si", "Si", "Si", "Si", "Si", "Si", "C", "C", "C", "C", "C", "C", "C", "Si", "Si", "Si", "Si", "Si", "Si", "Si", "C", "C", "C", "C", "C", "C", "C", "Si", "Si", "Si", "Si", "Si", "Si", "Si", "C", "C", "C", "C", "C", "C", "C", "Si", "Si", "Si", "Si", "Si", "Si", "Si", "Rh", "Rh", "Rh", "Rh", "Rh", "Rh", "Rh", "Rh", "Nb", "Nb", "Nb", "Nb", "Nb", "Nb", "Nb", "Nb", "Rh", "Rh", "Rh", "Rh", "Rh", "Rh", "Rh", "Rh", "Nb", "Nb", "Nb", "Nb", "Nb", "Nb", "Nb", "Nb", "Rh", "Rh", "Rh", "Rh", "Rh", "Rh", "Rh", "Rh", "Nb", "Nb", "Nb", "Nb", "Nb", "Nb", "Nb", "Nb"], "cartesian_positions_angstrom": [[-4.891, 9.358, -14.439], [-3.557, 7.048, -14.434], [1.439, 3.679, -14.471], [-2.228, 4.708, -14.466], [-1.278, 8.343, -14.428], [-7.24, 8.012, -14.432], [0.077, 6.004, -14.466], [-0.899, 2.362, -14.471], [-3.068, 8.888, -12.39], [-1.558, 6.272, -12.411], [3.113, 3.513, -12.404], [-3.028, 3.489, -12.388], [-0.037, 3.632, -12.395], [1.522, 0.934, -12.355], [-4.592, 6.192, -12.348], [-7.689, 7.994, -10.375], [-1.54, 7.994, -10.375], [1.535, 2.688, -10.378], [-0.002, 5.344, -10.378], [-1.526, 2.66, -10.376], [-3.058, 5.32, -10.376], [-4.61, 7.999, -10.376], [-3.072, 8.885, -9.758], [3.081, 3.555, -9.752], [-1.535, 6.224, -9.75], [-3.068, 3.549, -9.749], [-0.001, 3.566, -9.75], [-4.609, 6.216, -9.756], [1.537, 0.899, -9.755], [-4.611, 6.219, -7.871], [-6.15, 8.886, -7.87], [0.001, 3.559, -7.867], [3.079, 3.556, -7.868], [-3.074, 8.884, -7.871], [-3.072, 3.554, -7.867], [-1.536, 6.221, -7.867], [-6.15, 7.108, -7.254], [0.003, 7.108, -7.251], [-4.611, 9.771, -7.253], [-3.074, 7.109, -7.253], [0.002, 1.782, -7.251], [1.541, 4.442, -7.25], [-1.537, 4.446, -7.25], [0.001, 1.778, -5.351], [-6.15, 7.106, -5.353], [-4.612, 9.768, -5.352], [0.001, 7.105, -5.351], [-3.075, 7.106, -5.352], [1.539, 4.441, -5.35], [-1.537, 4.442, -5.35], [1.539, 0.89, -4.725], [-4.613, 6.217, -4.725], [-3.074, 8.881, -4.725], [-3.075, 3.553, -4.724], [-1.538, 6.218, -4.725], [3.077, 3.553, -4.725], [0.001, 3.554, -4.724], [1.538, 0.888, -2.832], [-4.614, 6.215, -2.832], [-3.076, 8.879, -2.832], [-3.076, 3.552, -2.832], [-1.538, 6.215, -2.832], [3.076, 3.552, -2.832], [0.0, 3.552, -2.832], [-4.614, 7.991, -2.209], [-3.076, 5.327, -2.209], [-1.538, 7.991, -2.209], [-1.538, 2.664, -2.209], [0.0, 5.327, -2.209], [0.0, 0.0, -2.209], [1.538, 2.664, -2.209], [-4.614, 7.991, -0.315], [-3.076, 5.327, -0.315], [-1.538, 7.991, -0.315], [-1.538, 2.664, -0.315], [0.0, 5.327, -0.315], [0.0, 0.0, -0.315], [1.538, 2.664, -0.315], [1.538, 0.888, 0.315], [-4.614, 6.215, 0.315], [-3.076, 8.879, 0.315], [-3.076, 3.552, 0.315], [-1.538, 6.215, 0.315], [3.076, 3.552, 0.315], [0.0, 3.552, 0.315], [1.538, 0.888, 2.203], [-4.614, 6.215, 2.203], [-3.076, 8.879, 2.203], [-3.076, 3.552, 2.203], [-1.538, 6.215, 2.203], [3.076, 3.552, 2.203], [0.0, 3.552, 2.203], [0.0, 1.776, 2.826], [-6.152, 7.103, 2.826], [-4.614, 9.767, 2.826], [0.0, 7.103, 2.826], [-3.076, 7.103, 2.826], [1.538, 4.44, 2.826], [-1.538, 4.44, 2.826], [0.005, 1.774, 4.742], [-6.15, 7.107, 4.742], [-4.619, 9.763, 4.728], [0.003, 7.098, 4.713], [-3.081, 7.11, 4.713], [1.542, 4.431, 4.713], [-1.541, 4.444, 4.713], [1.546, 0.892, 5.416], [-4.604, 6.201, 5.349], [-3.084, 8.883, 5.35], [-3.068, 3.535, 5.328], [-1.548, 6.23, 5.328], [3.076, 3.541, 5.349], [-0.006, 3.566, 5.349], [-1.562, 6.245, 7.206], [-3.061, 3.515, 7.206], [3.077, 3.54, 7.237], [-3.086, 8.883, 7.238], [-0.027, 3.59, 7.236], [-4.593, 6.172, 7.237], [-6.145, 8.882, 7.363], [-0.037, 5.409, 7.835], [-3.022, 5.253, 7.836], [-1.559, 8.032, 7.853], [-1.512, 2.624, 7.852], [-3.093, 10.643, 7.907], [1.504, 2.742, 7.905], [-4.562, 7.921, 7.908], [-0.239, 5.81, 9.693], [-2.778, 4.878, 9.694], [1.253, 3.218, 9.75], [-1.684, 8.284, 9.741], [-1.357, 2.393, 9.74], [-4.277, 7.46, 9.755], [-0.014, -0.006, 9.816], [-4.511, 5.194, 11.145], [-2.196, 6.528, 11.156], [-0.832, 4.156, 11.144], [1.479, 5.492, 11.154], [0.482, 1.798, 11.324], [-5.896, 7.51, 11.328], [-3.532, 8.871, 11.35], [2.842, 3.163, 11.346], [-2.629, 4.604, 13.319], [-0.4, 6.072, 13.344], [0.939, 3.749, 13.361], [-3.976, 6.92, 13.352], [-1.726, 8.356, 13.412], [2.322, 1.334, 13.308], [-1.315, 2.326, 13.393], [0.008, 0.017, 13.618], [-3.564, 8.806, 15.447], [2.771, 3.172, 15.446], [1.456, 5.512, 15.409], [-4.485, 5.169, 15.412], [-5.817, 7.502, 15.45], [0.514, 1.865, 15.451], [-0.847, 4.179, 15.411], [-2.201, 6.488, 15.413], [0.002, 0.022, 17.419], [-1.341, 2.363, 17.452], [-2.674, 4.662, 17.501], [-4.01, 6.969, 17.542], [2.323, 1.326, 17.534], [0.974, 3.682, 17.506], [-0.367, 5.997, 17.436], [-1.714, 8.32, 17.413], [-3.528, 8.835, 19.511], [2.811, 3.172, 19.515], [1.452, 5.5, 19.521], [-4.516, 5.154, 19.515], [-5.865, 7.485, 19.506], [0.486, 1.832, 19.513], [-0.85, 4.174, 19.519], [-2.182, 6.504, 19.516], [0.016, -0.002, 21.574], [-1.334, 2.345, 21.545], [-2.682, 4.674, 21.53], [-4.025, 6.997, 21.486], [2.323, 1.33, 21.518], [0.98, 3.662, 21.539], [-0.372, 5.997, 21.581], [-1.717, 8.323, 21.594]]}}, {"contact_face": "(100)", "contact_strains_percent": [-0.2, -6.5], "area_angstrom2": 41.0, "formula": "C40Nb16Rh20Si45", "electron_barrier_eV": 1.41, "hole_barrier_eV": 1.73, "interface_energy_J_per_m2": 1.41, "rough_electron_barrier_at_the_opposite_face_eV": 1.4, "k_mesh": [6, 4, 1], "largest_force_eV_per_angstrom": 0.144, "relaxation_settled": true, "thickest_mixed_layer_angstrom": 0.0, "contact_atoms": 36, "contact_atoms_over_3.6_angstrom_from_the_semiconductors": 21, "structure_from_the_learned_potential": {"lattice_angstrom": [[4.614, 2.664, 0.0], [-6.152, 5.327, 0.0], [1.527, 1.816, 35.273]], "species": ["Rh", "Rh", "Rh", "Rh", "Nb", "Nb", "Nb", "Nb", "Rh", "Rh", "Rh", "Rh", "Si", "Si", "Si", "Si", "Si", "C", "C", "C", "C", "C", "Si", "Si", "Si", "Si", "Si", "C", "C", "C", "C", "C", "Si", "Si", "Si", "Si", "Si", "C", "C", "C", "C", "C", "Si", "Si", "Si", "Si", "Si", "C", "C", "C", "C", "C", "Si", "Si", "Si", "Si", "Si", "C", "C", "C", "C", "C", "Si", "Si", "Si", "Si", "Si", "C", "C", "C", "C", "C", "Si", "Si", "Si", "Si", "Si", "C", "C", "C", "C", "C", "Si", "Si", "Si", "Si", "Si", "C", "C", "C", "C", "C", "Si", "Si", "Si", "Si", "Si", "Rh", "Rh", "Rh", "Rh", "Nb", "Nb", "Nb", "Nb", "Rh", "Rh", "Rh", "Rh", "Nb", "Nb", "Nb", "Nb", "Rh", "Rh", "Rh", "Rh", "Nb", "Nb", "Nb", "Nb"], "cartesian_positions_angstrom": [[3.52, 2.567, -15.294], [-0.637, 4.433, -15.294], [-2.927, 3.087, -15.13], [1.205, 1.255, -15.129], [-0.485, 6.828, -13.915], [-2.779, 5.507, -13.909], [-0.892, 2.153, -13.512], [1.411, 3.492, -13.52], [3.655, 2.41, -12.487], [-0.7, 4.636, -12.488], [-3.084, 3.488, -12.127], [1.47, 0.918, -12.13], [-3.044, 5.347, -10.449], [1.562, 2.701, -10.45], [-1.496, 2.667, -10.45], [-0.022, 5.314, -10.35], [-1.564, 7.981, -10.352], [-3.062, 3.557, -9.792], [-4.604, 6.227, -9.794], [-1.541, 6.215, -9.737], [3.074, 3.578, -9.747], [0.021, 3.54, -9.749], [-4.611, 6.223, -7.881], [-3.069, 3.554, -7.881], [-1.543, 6.216, -7.855], [3.07, 3.565, -7.861], [0.006, 3.544, -7.862], [-4.609, 4.444, -7.27], [-1.537, 4.436, -7.255], [-3.082, 7.11, -7.253], [1.534, 4.45, -7.251], [0.005, 1.771, -7.251], [0.002, 1.776, -5.35], [-4.612, 4.442, -5.357], [-3.078, 7.107, -5.35], [1.536, 4.444, -5.35], [-1.538, 4.439, -5.352], [1.538, 0.887, -4.724], [-3.076, 3.554, -4.723], [-1.538, 6.217, -4.729], [3.075, 3.555, -4.724], [-0.0, 3.552, -4.724], [1.538, 0.888, -2.832], [-3.076, 3.552, -2.832], [-1.538, 6.215, -2.832], [3.076, 3.552, -2.832], [0.0, 3.552, -2.832], [-3.076, 5.327, -2.209], [-1.538, 2.664, -2.209], [0.0, 5.327, -2.209], [0.0, 0.0, -2.209], [1.538, 2.664, -2.209], [-3.076, 5.327, -0.315], [-1.538, 2.664, -0.315], [0.0, 5.327, -0.315], [0.0, 0.0, -0.315], [1.538, 2.664, -0.315], [1.538, 0.888, 0.315], [-3.076, 3.552, 0.315], [-1.538, 6.215, 0.315], [3.076, 3.552, 0.315], [0.0, 3.552, 0.315], [1.538, 0.888, 2.203], [-3.076, 3.552, 2.203], [-1.538, 6.215, 2.203], [3.076, 3.552, 2.203], [0.0, 3.552, 2.203], [0.0, 1.776, 2.826], [-4.614, 4.44, 2.826], [-3.076, 7.103, 2.826], [1.538, 4.44, 2.826], [-1.538, 4.44, 2.826], [0.0, 1.769, 4.706], [-4.61, 4.433, 4.727], [-3.08, 7.106, 4.721], [1.545, 4.445, 4.733], [-1.546, 4.44, 4.709], [1.531, 0.882, 5.35], [-3.063, 3.558, 5.397], [-1.547, 6.212, 5.342], [3.091, 3.556, 5.375], [-0.012, 3.544, 5.314], [-0.017, 3.542, 7.175], [-1.558, 6.204, 7.221], [1.522, 0.883, 7.236], [3.104, 3.544, 7.278], [-3.068, 3.567, 7.319], [1.532, 2.674, 7.767], [-0.022, 5.309, 7.777], [-1.512, 7.938, 7.908], [-3.109, 5.38, 7.915], [-1.512, 2.655, 7.971], [1.345, 3.023, 9.567], [0.132, 5.009, 9.595], [-1.422, 7.561, 9.804], [-3.245, 5.759, 9.816], [-1.238, 2.647, 9.95], [0.815, 1.391, 11.102], [-4.12, 4.006, 11.119], [-1.546, 4.843, 11.188], [2.95, 3.069, 11.19], [0.673, 3.984, 12.494], [-1.644, 2.652, 12.639], [-3.535, 6.027, 12.896], [-1.248, 7.303, 12.904], [-3.73, 3.6, 14.129], [0.457, 1.719, 14.129], [-1.417, 4.926, 14.162], [2.761, 3.048, 14.163], [-1.642, 2.657, 15.656], [-3.564, 5.983, 15.71], [0.666, 3.989, 15.595], [-1.26, 7.318, 15.714], [2.751, 3.032, 17.134], [-3.732, 3.607, 17.09], [0.448, 1.703, 17.087], [-1.421, 4.941, 17.135], [-1.644, 2.657, 18.604], [-3.572, 5.98, 18.534], [0.665, 3.985, 18.594], [-1.267, 7.317, 18.529]]}, "structure_relaxed_in_r2scan": {"lattice_angstrom": [[4.614, 2.664, 0.0], [-6.152, 5.327, 0.0], [1.509, 1.832, 35.263]], "species": ["Rh", "Rh", "Rh", "Rh", "Nb", "Nb", "Nb", "Nb", "Rh", "Rh", "Rh", "Rh", "Si", "Si", "Si", "Si", "Si", "C", "C", "C", "C", "C", "Si", "Si", "Si", "Si", "Si", "C", "C", "C", "C", "C", "Si", "Si", "Si", "Si", "Si", "C", "C", "C", "C", "C", "Si", "Si", "Si", "Si", "Si", "C", "C", "C", "C", "C", "Si", "Si", "Si", "Si", "Si", "C", "C", "C", "C", "C", "Si", "Si", "Si", "Si", "Si", "C", "C", "C", "C", "C", "Si", "Si", "Si", "Si", "Si", "C", "C", "C", "C", "C", "Si", "Si", "Si", "Si", "Si", "C", "C", "C", "C", "C", "Si", "Si", "Si", "Si", "Si", "Rh", "Rh", "Rh", "Rh", "Nb", "Nb", "Nb", "Nb", "Rh", "Rh", "Rh", "Rh", "Nb", "Nb", "Nb", "Nb", "Rh", "Rh", "Rh", "Rh", "Nb", "Nb", "Nb", "Nb"], "cartesian_positions_angstrom": [[3.511, 2.545, -15.286], [-0.657, 4.45, -15.289], [-2.946, 3.132, -15.13], [1.226, 1.209, -15.127], [-0.539, 6.793, -13.929], [-2.839, 5.471, -13.71], [-0.841, 2.124, -13.579], [1.415, 3.544, -13.573], [3.612, 2.394, -12.484], [-0.727, 4.607, -12.484], [-2.992, 3.21, -12.189], [1.269, 1.133, -12.192], [-3.011, 5.366, -10.528], [1.584, 2.722, -10.419], [-1.465, 2.674, -10.415], [-0.044, 5.298, -10.364], [-1.587, 7.967, -10.366], [-3.07, 3.569, -9.842], [-4.597, 6.212, -9.843], [-1.533, 6.219, -9.712], [3.082, 3.596, -9.712], [0.041, 3.536, -9.712], [-4.616, 6.215, -7.91], [-3.078, 3.55, -7.91], [-1.545, 6.213, -7.858], [3.071, 3.565, -7.85], [0.008, 3.542, -7.85], [-4.607, 4.444, -7.268], [-1.545, 4.429, -7.252], [-3.089, 7.104, -7.252], [1.534, 4.453, -7.238], [0.009, 1.766, -7.239], [0.01, 1.772, -5.349], [-4.607, 4.444, -5.362], [-3.08, 7.105, -5.356], [1.539, 4.451, -5.349], [-1.54, 4.437, -5.356], [1.543, 0.886, -4.716], [-3.075, 3.558, -4.716], [-1.535, 6.219, -4.73], [3.078, 3.556, -4.722], [0.003, 3.552, -4.722], [1.538, 0.888, -2.832], [-3.076, 3.552, -2.832], [-1.538, 6.215, -2.832], [3.076, 3.552, -2.832], [0.0, 3.552, -2.832], [-3.076, 5.327, -2.209], [-1.538, 2.664, -2.209], [0.0, 5.327, -2.209], [0.0, 0.0, -2.209], [1.538, 2.664, -2.209], [-3.076, 5.327, -0.315], [-1.538, 2.664, -0.315], [0.0, 5.327, -0.315], [0.0, 0.0, -0.315], [1.538, 2.664, -0.315], [1.538, 0.888, 0.315], [-3.076, 3.552, 0.315], [-1.538, 6.215, 0.315], [3.076, 3.552, 0.315], [0.0, 3.552, 0.315], [1.538, 0.888, 2.203], [-3.076, 3.552, 2.203], [-1.538, 6.215, 2.203], [3.076, 3.552, 2.203], [0.0, 3.552, 2.203], [0.0, 1.776, 2.826], [-4.614, 4.44, 2.826], [-3.076, 7.103, 2.826], [1.538, 4.44, 2.826], [-1.538, 4.44, 2.826], [0.001, 1.771, 4.707], [-4.615, 4.434, 4.729], [-3.08, 7.103, 4.724], [1.548, 4.446, 4.736], [-1.545, 4.439, 4.711], [1.529, 0.882, 5.348], [-3.066, 3.562, 5.391], [-1.547, 6.209, 5.342], [3.094, 3.554, 5.367], [-0.01, 3.547, 5.308], [-0.008, 3.548, 7.169], [-1.552, 6.207, 7.222], [1.523, 0.886, 7.237], [3.106, 3.55, 7.274], [-3.064, 3.568, 7.318], [1.535, 2.684, 7.759], [-0.014, 5.308, 7.785], [-1.514, 7.939, 7.904], [-3.106, 5.382, 7.909], [-1.502, 2.662, 7.957], [1.333, 2.988, 9.569], [0.11, 5.031, 9.619], [-1.457, 7.576, 9.807], [-3.243, 5.729, 9.803], [-1.18, 2.662, 9.918], [0.804, 1.383, 11.098], [-4.119, 4.021, 11.136], [-1.553, 4.869, 11.212], [2.919, 3.135, 11.193], [0.696, 4.048, 12.479], [-1.626, 2.697, 12.64], [-3.556, 6.084, 12.875], [-1.242, 7.311, 12.925], [-3.721, 3.636, 14.161], [0.454, 1.746, 14.156], [-1.427, 4.981, 14.193], [2.776, 3.062, 14.2], [-1.649, 2.696, 15.676], [-3.575, 6.023, 15.703], [0.671, 4.005, 15.564], [-1.26, 7.338, 15.758], [2.747, 3.059, 17.151], [-3.733, 3.635, 17.106], [0.434, 1.726, 17.106], [-1.42, 4.975, 17.144], [-1.652, 2.692, 18.63], [-3.582, 6.012, 18.462], [0.67, 4.001, 18.598], [-1.262, 7.332, 18.588]]}}], "notes_on_the_results": {"notes": ["the search could add or remove atoms at the chemical potentials given, as if from a reservoir, and the interface energy includes what that gained; had the two crystals been their only source, with pure elements left over, the same cells would give 1.67 J/m², or less if those elements reacted in turn"]}, "run_times": ["structure search with the learned potential PET-MAD, 4 runs (74 to 182 atoms): 279 to 1,380 s each on 16 vCPUs (AMD EPYC, Intel Xeon).", "r²SCAN relaxation in our DFT code, 3 runs (74 to 182 atoms): 85 to 322 s each on 16 vCPUs (AMD EPYC, Intel Xeon).", "r²SCAN single point in our DFT code (74 atoms): 231 s on 16 vCPUs (Intel Xeon).", "r²SCAN single point in our DFT code, 2 runs (121 to 182 atoms): 149 to 525 s each on 16 vCPUs (Intel Xeon)."]}